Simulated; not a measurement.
{"formula": "Ca2MnRh4Ge3", "space_group": "P-4m2", "property": "Bader charges", "method": {"name": "r²SCAN, with Bader's analysis of the density", "program": "our DFT code", "known_error": "In our tests on over 100 crystals, our DFT code's and VASP's mean charges of an element differed by 0.01 e in the median, and by about 0.3 e at most, in perchlorates, where our DFT code's match a calculation with all the electrons."}, "notes": ["Sites are numbered by element in the order of the structure's list, and are given only where an element's atoms differ by 0.05 e or more.", "A Bader charge is not an oxidation state: in a salt it's usually smaller, and in an alloy it also counts how the atoms share the space.", "Our own script averages the atoms' charges, and gives any maximum of the density on a bond between two like atoms of a non-metal or metalloid to those atoms.", "Electrons between the atoms, as in an electride, count as an atom's unless the density has a maximum there.", "The remaining notes are on the crystal's structure and ground state.", "r²SCAN can give a metal moments that are too large, or that the real one lacks, and can choose the wrong order."], "structure": {"cell": {"a": 4.166, "c": 10.242}, "sites": [["Ca", "2g", 0, 0.5, 0.253], ["Mn", "1a", 0, 0, 0], ["Rh", "1c", 0.5, 0.5, 0.5], ["Rh", "1d", 0, 0, 0.5], ["Rh", "2g", 0, 0.5, 0.8661], ["Ge", "1b", 0.5, 0.5, 0], ["Ge", "2g", 0, 0.5, 0.6266]], "relaxed_in": "r²SCAN", "starting_structure": "a calculated one from the Alexandria database"}, "values": {"mean_charges_e": {"Ca": 1.43, "Mn": 0.68, "Rh": -0.89, "Ge": 0.01}, "charges_of_unlike_sites_e": {"Rh1": -0.64, "Rh2": -0.64, "Rh3": -1.14}, "mean_basin_volumes_Å3": {"Ca": 13.3, "Mn": 13.2, "Rh": 21.5, "Ge": 17.4}}, "ground_state": {"method": "r²SCAN", "program": "our DFT code", "energy_above_hull_meV_per_atom": 4, "magnetic_order": "antiferromagnetic"}, "run_times": {"this_property": ["Our DFT code, r²SCAN single point with Bader charges (20 atoms, 294 k-points, spin-polarised): 1.7 min on 16 vCPUs (AMD EPYC)."]}}